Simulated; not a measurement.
{"formula": "KSr(BH4)3", "space_group": "Pna2_1", "property": "phonon spectrum", "method": {"name": "harmonic phonons by finite displacements in r²SCAN", "program": "The DFT code for the forces and phonopy 4.13 for the interpolation, with our own scripts for the force constants and sums", "known_error": "In our tests of r²SCAN on insulators without moments, the highest optical frequency at Γ, without any longitudinal shift, was typically 1.3% from the measured one (91 crystals) and the entropy at 298 K 1.2% (62), with nine in ten within about 6 and 4%, but one soft polar mode was 30% too low."}, "notes": ["The force constants are from frozen waves at 8 distinct wavevectors, on a superlattice that is at least 16 Å across.", "The LO–TO splitting is from Born charges and ε∞ found by perturbation theory with r²SCAN.", "The optical frequencies at Γ are without the shift of the longitudinal modes.", "The sums over the modes are given whether or not the crystal survives to each temperature, and leave out anharmonicity and thermal expansion.", "An instability between the calculated wavevectors could be missed, as could a weak one to a uniform strain.", "The Debye temperature is that of a Debye spectrum with the same mean frequency, and can lie far from the usual one, which rests on the sound waves.", "The dispersion's lines are in the reciprocal axes of the conventional cell, and run from Γ up to the wave that doubles the primitive cell. A point with * is interpolated, which is least sure for the lowest branches, and can make a real mode imaginary. At ζ = 0 the longitudinal modes have their shift for that direction. Only the lowest and the highest modes are listed, and … stands for the rest.", "Wavevectors q are in the reciprocal axes of the conventional cell.", "The remaining notes are on the crystal's structure and ground state.", "The gap in r²SCAN is typically 20 to 30% too narrow, by our tests."], "caution": "Some of these results are doubtful; see the notes after them.", "structure": {"cell": {"a": 8.133, "b": 8.059, "c": 11.247}, "sites": [["K", "4a", 0.025, 0.0084, -0.0176], ["Sr", "4a", 0.0312, 0.4959, 0.2523], ["B", "4a", 0.0594, 0.3961, 0.5138], ["B", "4a", 0.1522, 0.8282, 0.7066], ["B", "4a", 0.2536, 0.7823, 0.3169], ["H", "4a", 0.0004, 0.7059, 0.0811], ["H", "4a", 0.0509, 0.5163, -0.0248], ["H", "4a", 0.0111, 0.8015, 0.6759], ["H", "4a", 0.2077, 0.7433, 0.2178], ["H", "4a", 0.1811, 0.7066, 0.395], ["H", "4a", 0.1525, 0.9516, 0.7691], ["H", "4a", 0.1329, 0.3231, 0.435], ["H", "4a", 0.1565, 0.483, 0.5687], ["H", "4a", 0.1005, 0.2495, 0.8249], ["H", "4a", 0.2312, 0.9313, 0.3293], ["H", "4a", 0.2627, 0.3525, 0.1186], ["H", "4a", 0.2904, 0.2116, 0.262]], "relaxed_in": "r²SCAN", "starting_structure": "a calculated one from the Materials Project"}, "values": {"has_imaginary_modes": null, "highest_frequency_cm-1": 2451, "optical_frequencies_at_gamma_cm-1": [40, 47, 48, 55, 58, 59, 64, 69, 70, 74, 76, 79, 80, 80, 86, 89, 91, 91, 94, 100, 103, 111, 112, 121, 128, 131, 134, 134, 134, 143, 143, 145, 148, 156, 157, 161, 163, 166, 176, 179, 182, 184, 190, 190, 191, 200, 202, 202, 206, 207, 217, 220, 220, 230, 239, 244, 246, 248, 253, 254, 264, 269, 286, 290, 294, 295, 297, 326, 326, 332, 332, 340, 340, 366, 368, 371, 374, 436, 437, 437, 438, 450, 451, 452, 452, 463, 465, 471, 471, 502, 503, 506, 507, 1074, 1075, 1076, 1076, 1089, 1089, 1090, 1090, 1092, 1094, 1095, 1097, 1098, 1099, 1099, 1102, 1102, 1102, 1103, 1104, 1144, 1144, 1145, 1146, 1174, 1174, 1179, 1180, 1195, 1195, 1197, 1200, 1207, 1208, 1212, 1212, 1232, 1232, 1235, 1235, 1238, 1238, 1240, 1240, 1256, 1256, 1256, 1257, 1304, 1304, 1304, 1305, 1317, 1317, 1317, 1317, 1321, 1321, 1322, 1322, 2360, 2361, 2362, 2363, 2363, 2364, 2365, 2365, 2367, 2367, 2368, 2368, 2391, 2392, 2392, 2394, 2396, 2396, 2397, 2399, 2403, 2404, 2406, 2407, 2408, 2412, 2413, 2415, 2418, 2421, 2421, 2422, 2422, 2426, 2429, 2431, 2433, 2436, 2441, 2442, 2443, 2444, 2445, 2446, 2446, 2448, 2448, 2449], "highest_longitudinal_frequency_at_gamma_cm-1": 2451, "frequencies_at_zone_boundary_cm-1": {"q = (0, 1/2, 1/2)": [26, 26, 36, 36, 47, 47, 55, 55, 58, 58, 67, 67, 75, 75, 85, 85, 91, 91, 92, 92, 97, 97, 101, 101, 117, 117, 125, 125, 128, 128, 134, 134, 147, 147, 150, 150, 156, 156, 159, 159, 170, 170, 182, 182, 186, 186, 191, 191, 203, 203, 209, 209, 214, 214, 225, 225, 232, 232, 243, 243, 255, 255, 261, 261, 269, 269, 291, 291, 314, 314, 326, 326, 331, 331, 340, 340, 369, 369, 371, 371, 437, 437, 438, 438, 451, 451, 452, 452, 464, 464, 471, 471, 502, 502, 508, 508, 1074, 1074, 1077, 1077, 1089, 1089, 1090, 1090, 1093, 1093, 1097, 1097, 1099, 1099, 1101, 1101, 1102, 1102, 1104, 1104, 1144, 1144, 1145, 1145, 1174, 1174, 1181, 1181, 1196, 1196, 1198, 1198, 1207, 1207, 1213, 1213, 1232, 1232, 1235, 1235, 1238, 1238, 1241, 1241, 1256, 1256, 1257, 1257, 1304, 1304, 1304, 1304, 1317, 1317, 1318, 1318, 1320, 1320, 1322, 1322, 2361, 2361, 2363, 2363, 2364, 2364, 2365, 2365, 2367, 2367, 2368, 2368, 2392, 2392, 2395, 2395, 2395, 2395, 2400, 2400, 2404, 2404, 2406, 2406, 2412, 2412, 2417, 2417, 2420, 2420, 2422, 2422, 2425, 2425, 2431, 2431, 2435, 2435, 2441, 2441, 2442, 2442, 2447, 2447, 2448, 2448, 2449, 2449], "q = (1/2, 1/2, 1/2)": [29, 29, 46, 46, 49, 49, 51, 51, 61, 61, 63, 63, 68, 68, 71, 71, 93, 93, 100, 100, 105, 105, 106, 106, 117, 117, 125, 125, 136, 136, 143, 143, 152, 152, 154, 154, 157, 157, 166, 166, 175, 175, 178, 178, 188, 188, 188, 188, 204, 204, 208, 208, 217, 217, 219, 219, 229, 229, 232, 232, 256, 256, 261, 261, 278, 278, 284, 284, 320, 320, 320, 320, 330, 330, 335, 335, 369, 369, 370, 370, 437, 437, 438, 438, 451, 451, 452, 452, 467, 467, 468, 468, 504, 504, 505, 505, 1075, 1075, 1075, 1075, 1090, 1090, 1090, 1090, 1094, 1094, 1096, 1096, 1100, 1100, 1100, 1100, 1103, 1103, 1103, 1103, 1144, 1144, 1145, 1145, 1177, 1177, 1178, 1178, 1196, 1196, 1197, 1197, 1210, 1210, 1211, 1211, 1233, 1233, 1233, 1233, 1239, 1239, 1239, 1239, 1256, 1256, 1256, 1256, 1304, 1304, 1304, 1304, 1317, 1317, 1318, 1318, 1321, 1321, 1321, 1321, 2362, 2362, 2362, 2362, 2365, 2365, 2365, 2365, 2367, 2367, 2368, 2368, 2392, 2392, 2392, 2392, 2398, 2398, 2399, 2399, 2406, 2406, 2408, 2408, 2413, 2413, 2417, 2417, 2423, 2423, 2424, 2424, 2426, 2426, 2428, 2428, 2436, 2436, 2436, 2436, 2444, 2444, 2446, 2446, 2447, 2447, 2449, 2449], "q = (0, 0, 1/2)": [29, 29, 34, 34, 48, 48, 54, 54, 60, 60, 64, 64, 72, 72, 78, 78, 84, 84, 88, 88, 96, 96, 97, 97, 118, 118, 125, 125, 135, 135, 136, 136, 143, 143, 150, 150, 159, 159, 160, 160, 172, 172, 182, 182, 190, 190, 193, 193, 200, 200, 207, 207, 212, 212, 224, 224, 235, 235, 246, 246, 250, 250, 258, 258, 288, 288, 292, 292, 296, 296, 330, 330, 331, 331, 340, 340, 369, 369, 374, 374, 436, 436, 437, 437, 451, 451, 452, 452, 464, 464, 471, 471, 502, 502, 507, 507, 1075, 1075, 1076, 1076, 1089, 1089, 1090, 1090, 1094, 1094, 1096, 1096, 1099, 1099, 1101, 1101, 1102, 1102, 1104, 1104, 1144, 1144, 1146, 1146, 1174, 1174, 1179, 1179, 1196, 1196, 1200, 1200, 1208, 1208, 1212, 1212, 1232, 1232, 1235, 1235, 1238, 1238, 1240, 1240, 1256, 1256, 1257, 1257, 1304, 1304, 1304, 1304, 1317, 1317, 1317, 1317, 1321, 1321, 1322, 1322, 2361, 2361, 2363, 2363, 2364, 2364, 2365, 2365, 2368, 2368, 2368, 2368, 2392, 2392, 2393, 2393, 2397, 2397, 2398, 2398, 2405, 2405, 2407, 2407, 2411, 2411, 2416, 2416, 2419, 2419, 2424, 2424, 2424, 2424, 2431, 2431, 2435, 2435, 2440, 2440, 2445, 2445, 2447, 2447, 2447, 2447, 2448, 2448], "q = (1/2, 1/2, 0)": [32, 32, 43, 43, 53, 53, 55, 55, 61, 61, 66, 66, 67, 67, 72, 72, 80, 80, 91, 91, 105, 105, 113, 113, 117, 117, 131, 131, 138, 138, 143, 143, 147, 147, 150, 150, 161, 161, 165, 165, 174, 174, 184, 184, 187, 187, 189, 189, 199, 199, 211, 211, 215, 215, 218, 218, 230, 230, 234, 234, 254, 254, 266, 266, 279, 279, 283, 283, 315, 315, 324, 324, 331, 331, 334, 334, 367, 367, 372, 372, 437, 437, 438, 438, 451, 451, 452, 452, 468, 468, 468, 468, 504, 504, 504, 504, 1075, 1075, 1075, 1075, 1090, 1090, 1090, 1090, 1094, 1094, 1095, 1095, 1100, 1100, 1101, 1101, 1102, 1102, 1103, 1103, 1144, 1144, 1145, 1145, 1177, 1177, 1179, 1179, 1195, 1195, 1198, 1198, 1210, 1210, 1211, 1211, 1233, 1233, 1233, 1233, 1239, 1239, 1239, 1239, 1256, 1256, 1256, 1256, 1304, 1304, 1305, 1305, 1317, 1317, 1317, 1317, 1321, 1321, 1321, 1321, 2361, 2361, 2363, 2363, 2364, 2364, 2365, 2365, 2367, 2367, 2368, 2368, 2391, 2391, 2394, 2394, 2396, 2396, 2401, 2401, 2405, 2405, 2407, 2407, 2413, 2413, 2418, 2418, 2421, 2421, 2424, 2424, 2427, 2427, 2429, 2429, 2435, 2435, 2438, 2438, 2440, 2440, 2446, 2446, 2449, 2449, 2449, 2449], "q = (1/2, 0, 0)": [35, 35, 42, 42, 47, 47, 55, 55, 58, 58, 70, 70, 76, 76, 81, 81, 84, 84, 91, 91, 99, 99, 106, 106, 117, 117, 126, 126, 137, 137, 141, 141, 143, 143, 154, 154, 156, 156, 164, 164, 168, 168, 183, 183, 185, 185, 193, 193, 207, 207, 210, 210, 215, 215, 222, 222, 228, 228, 233, 233, 257, 257, 267, 267, 273, 273, 278, 278, 320, 320, 328, 328, 329, 329, 339, 339, 367, 367, 372, 372, 437, 437, 437, 437, 450, 450, 452, 452, 467, 467, 468, 468, 504, 504, 504, 504, 1075, 1075, 1075, 1075, 1089, 1089, 1090, 1090, 1094, 1094, 1095, 1095, 1100, 1100, 1101, 1101, 1102, 1102, 1104, 1104, 1144, 1144, 1145, 1145, 1177, 1177, 1179, 1179, 1195, 1195, 1198, 1198, 1210, 1210, 1212, 1212, 1233, 1233, 1233, 1233, 1239, 1239, 1239, 1239, 1256, 1256, 1256, 1256, 1304, 1304, 1304, 1304, 1317, 1317, 1317, 1317, 1321, 1321, 1321, 1321, 2362, 2362, 2362, 2362, 2364, 2364, 2364, 2364, 2367, 2367, 2368, 2368, 2391, 2391, 2395, 2395, 2396, 2396, 2398, 2398, 2405, 2405, 2407, 2407, 2413, 2413, 2416, 2416, 2421, 2421, 2422, 2422, 2427, 2427, 2431, 2431, 2437, 2437, 2440, 2440, 2442, 2442, 2445, 2445, 2447, 2447, 2449, 2449], "q = (0, 1/2, 0)": [36, 36, 38, 38, 46, 46, 51, 51, 62, 62, 65, 65, 76, 76, 78, 78, 82, 82, 92, 92, 102, 102, 109, 109, 117, 117, 119, 119, 131, 131, 137, 137, 142, 142, 148, 148, 158, 158, 159, 159, 170, 170, 175, 175, 191, 191, 196, 196, 203, 203, 204, 204, 214, 214, 223, 223, 236, 236, 244, 244, 254, 254, 261, 261, 270, 270, 291, 291, 313, 313, 326, 326, 333, 333, 338, 338, 367, 367, 372, 372, 438, 438, 438, 438, 451, 451, 452, 452, 464, 464, 471, 471, 502, 502, 508, 508, 1074, 1074, 1077, 1077, 1089, 1089, 1090, 1090, 1093, 1093, 1098, 1098, 1098, 1098, 1101, 1101, 1102, 1102, 1104, 1104, 1145, 1145, 1145, 1145, 1174, 1174, 1181, 1181, 1195, 1195, 1198, 1198, 1207, 1207, 1213, 1213, 1232, 1232, 1235, 1235, 1238, 1238, 1241, 1241, 1256, 1256, 1257, 1257, 1304, 1304, 1305, 1305, 1317, 1317, 1318, 1318, 1320, 1320, 1322, 1322, 2361, 2361, 2363, 2363, 2364, 2364, 2365, 2365, 2367, 2367, 2368, 2368, 2392, 2392, 2395, 2395, 2396, 2396, 2400, 2400, 2404, 2404, 2407, 2407, 2415, 2415, 2416, 2416, 2420, 2420, 2421, 2421, 2425, 2425, 2430, 2430, 2435, 2435, 2442, 2442, 2444, 2444, 2444, 2444, 2449, 2449, 2449, 2449], "q = (1/2, 0, 1/2)": [36, 36, 36, 36, 50, 50, 50, 50, 60, 60, 60, 60, 82, 82, 82, 82, 94, 94, 94, 94, 102, 102, 102, 102, 119, 119, 119, 119, 138, 138, 138, 138, 147, 147, 147, 147, 157, 157, 157, 157, 180, 180, 180, 180, 191, 191, 191, 191, 206, 206, 206, 206, 218, 218, 218, 218, 231, 231, 231, 231, 260, 260, 260, 260, 277, 277, 277, 277, 323, 323, 323, 323, 335, 335, 335, 335, 371, 371, 371, 371, 437, 437, 437, 437, 452, 452, 452, 452, 468, 468, 468, 468, 504, 504, 504, 504, 1075, 1075, 1075, 1075, 1090, 1090, 1090, 1090, 1095, 1095, 1095, 1095, 1100, 1100, 1100, 1100, 1103, 1103, 1103, 1103, 1145, 1145, 1145, 1145, 1178, 1178, 1178, 1178, 1197, 1197, 1197, 1197, 1211, 1211, 1211, 1211, 1233, 1233, 1233, 1233, 1239, 1239, 1239, 1239, 1256, 1256, 1256, 1256, 1304, 1304, 1304, 1304, 1317, 1317, 1317, 1317, 1321, 1321, 1321, 1321, 2362, 2362, 2362, 2362, 2364, 2364, 2364, 2364, 2368, 2368, 2368, 2368, 2392, 2392, 2392, 2392, 2397, 2397, 2397, 2397, 2407, 2407, 2407, 2407, 2414, 2414, 2414, 2414, 2422, 2422, 2422, 2422, 2428, 2428, 2428, 2428, 2438, 2438, 2438, 2438, 2445, 2445, 2445, 2445, 2447, 2447, 2447, 2447]}, "dispersion_cm-1": {"(ζ, 0, 0)": {"ζ = 0": [0, 0, 0, 40, 47, 48, 55, 58, 59, 64, 70, 73, 74, 76, 79, 80, 82, "…", 2446, 2447, 2448, 2448, 2449], "ζ = 1/4*": [20, 26, 36, 38, 50, 50, 55, 58, 61, 64, 66, 67, 69, 76, 79, "…", 2446, 2446, 2448, 2448, 2449], "ζ = 1/2": [35, 35, 42, 42, 47, 47, 55, 55, 59, 59, 70, 70, 75, 75, 81, 81, 84, 84, 91, 91, 99, 99, 106, 106, 117, 117, 126, 126, 137, 137, "…", 2440, 2440, 2442, 2442, 2445, 2445, 2447, 2447, 2449, 2449]}, "(0, ζ, 0)": {"ζ = 0": [0, 0, 0, 40, 47, 49, 55, 58, 59, 64, 69, 72, 73, 76, 79, 80, 81, "…", 2446, 2447, 2448, 2449, 2451], "ζ = 1/4*": [20, 21, 37, 44, 45, 51, 52, 56, 59, 62, 67, 69, 70, 73, 78, "…", 2446, 2447, 2448, 2449, 2450], "ζ = 1/2": [36, 36, 38, 38, 46, 46, 51, 51, 62, 62, 65, 65, 76, 76, 78, 78, 82, 82, 92, 92, 102, 102, 109, 109, 117, 117, 119, 119, 131, 131, "…", 2441, 2441, 2444, 2444, 2444, 2444, 2449, 2449, 2449, 2449]}, "(0, 0, ζ)": {"ζ = 0": [0, 0, 0, 40, 48, 48, 55, 58, 59, 64, 69, 70, 73, 77, 79, 80, 80, "…", 2446, 2447, 2448, 2448, 2449], "ζ = 1/4*": [16, 19, 31, 36, 44, 50, 53, 55, 57, 65, 68, 69, 72, 75, 76, "…", 2447, 2447, 2448, 2448, 2449], "ζ = 1/2": [29, 29, 34, 34, 48, 48, 54, 54, 60, 60, 64, 64, 72, 72, 78, 78, 84, 84, 88, 88, 96, 96, 97, 97, 118, 118, 125, 125, 135, 135, "…", 2440, 2440, 2445, 2445, 2447, 2447, 2447, 2447, 2449, 2449]}}, "density_of_states": {"bin_width_cm-1": 200, "percent_of_modes": [24, 16, 8, 0, 0, 16, 14, 0, 0, 0, 0, 10, 14]}, "mean_frequency_cm-1": 1023, "mean_frequency_by_element_cm-1": {"K": 85, "Sr": 104, "B": 558, "H": 1294}, "debye_temperature_of_the_mean_frequency_K": 1963, "widest_gap_cm-1": 1038, "branch_groups": [{"branches": 76, "range_cm-1": [0, 342], "kinetic_energy_percent": {"H": 35, "B": 34, "K": 16, "Sr": 16}}, {"branches": 4, "range_cm-1": [366, 374], "kinetic_energy_percent": {"H": 84, "B": 14}}, {"branches": 4, "range_cm-1": [436, 438], "kinetic_energy_percent": {"H": 94}}, {"branches": 4, "range_cm-1": [450, 453], "kinetic_energy_percent": {"H": 95}}, {"branches": 4, "range_cm-1": [463, 471], "kinetic_energy_percent": {"H": 96}}, {"branches": 4, "range_cm-1": [502, 508], "kinetic_energy_percent": {"H": 96}}, {"branches": 4, "range_cm-1": [1074, 1077], "kinetic_energy_percent": {"H": 84, "B": 16}}, {"branches": 16, "range_cm-1": [1089, 1104], "kinetic_energy_percent": {"H": 85, "B": 15}}, {"branches": 4, "range_cm-1": [1144, 1146], "kinetic_energy_percent": {"H": 86, "B": 14}}, {"branches": 4, "range_cm-1": [1174, 1182], "kinetic_energy_percent": {"H": 85, "B": 15}}, {"branches": 4, "range_cm-1": [1195, 1200], "kinetic_energy_percent": {"H": 86, "B": 14}}, {"branches": 4, "range_cm-1": [1207, 1215], "kinetic_energy_percent": {"H": 88, "B": 12}}, {"branches": 8, "range_cm-1": [1232, 1241], "kinetic_energy_percent": {"H": 99}}, {"branches": 4, "range_cm-1": [1256, 1257], "kinetic_energy_percent": {"H": 100}}, {"branches": 4, "range_cm-1": [1304, 1305], "kinetic_energy_percent": {"H": 99}}, {"branches": 8, "range_cm-1": [1317, 1322], "kinetic_energy_percent": {"H": 100}}, {"branches": 12, "range_cm-1": [2360, 2368], "kinetic_energy_percent": {"H": 99}}, {"branches": 36, "range_cm-1": [2391, 2451], "kinetic_energy_percent": {"H": 91}}], "zero_point_energy_meV_per_atom": 190.3, "vibrational_free_energy_meV_per_atom": {"50 K": 190, "100 K": 188, "200 K": 180, "298 K": 168, "600 K": 108, "1000 K": -10}, "vibrational_entropy_J_per_K_mol_atoms": {"50 K": 1.8, "100 K": 4.9, "200 K": 10.2, "298 K": 14.3, "600 K": 23.6, "1000 K": 32.7}, "isochoric_heat_capacity_J_per_K_mol_atoms": {"50 K": 3.0, "100 K": 6.0, "200 K": 9.3, "298 K": 11.2, "600 K": 15.8, "1000 K": 19.7}, "isochoric_specific_heat_at_298_K_J_per_g_K": 1.11, "mean_on_site_force_constant_N_per_m": {"K": 22, "Sr": 82, "B": 502, "H": 141}, "rms_displacement_along_one_axis_at_298_K_Å": null, "rms_displacement_along_one_axis_at_0_K_Å": null, "rms_displacement_by_axis_at_298_K_Å": null}, "ground_state": {"method": "r²SCAN", "program": "dft", "energy_above_hull_meV_per_atom": 0, "magnetic_order": "none"}, "notes_on_the_results": {"notes": ["The mode of 26 cm⁻¹ at q = (0, 1/2, 1/2) is within the calculation's noise of zero, and so might be imaginary.", "The zone's boundary is listed only where a wave doubles the cell. The softest mode there has 35% of its kinetic energy on Sr, 30% on K, 21% on B and 14% on H. H moves furthest.", "A mode at Γ or on the zone's boundary is too soft, beside the calculation's noise, to be sure of its frequency or that it's real, so the displacements are unsettled and may be far off, and the sums at 50 to 200 K are less sure than the rest.", "The remaining notes are on the crystal's structure and ground state.", "The crystal's relaxation moved far from the starting structure."]}, "run_times": {"this_property": ["r²SCAN single point, 461 runs: from 6 s (68 atoms, 16 k-points) to 42 s (136 atoms, 8 k-points) on 16 vCPUs, summing to 2.3 h.", "r²SCAN DFPT permittivity and Born charges with their ground state (68 atoms, 18 k-points, further k-points of its own for the field's response): 31 s on 16 vCPUs (AMD EPYC).", "phonopy, phonon spectrum and thermal properties from given force constants (68 atoms): 21 s on 4 vCPUs (AMD EPYC).", "phonopy, phonon density of states from given force constants (68 atoms): 8 s on 4 vCPUs (AMD EPYC).", "phonopy, phonon dispersion from given force constants (68 atoms): 3 s on 4 vCPUs (AMD EPYC).", "Together these used 36 vCPU-hours."]}}